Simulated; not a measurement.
{"formula": "Y3Pd5Ag", "space_group": "P6_3/mcm", "property": "orbital make-up of the electronic states", "method": {"name": "r²SCAN, with Löwdin's projections of the states", "program": "our DFT code", "known_error": "In our tests on 61 crystals, our DFT code and VASP agreed within 0.05 eV on a centre and 1 point on a share nine times in ten, but another choice of orbitals often changes a share by 10 to 60% of itself, and typically moves a centre by 0.1 eV, or by 0.3 for an early metal's d and 0.7 for a metal's p."}, "notes": ["Our DFT code projects the states on free atoms' orbitals, made orthogonal by Löwdin's method, and our own script averages over energy, so counts and shares are approximate.", "A shell's centre is the mean energy of the middle 80% of its filled states, over all its element's atoms, and its marks are the means around their 10% and 90% points. Its count includes its share of the bonds, so a formally empty shell has one too.", "Energies are from the Fermi level, and states are counted down to −12 eV, or −17 for Y 4d. A shell may have gaps between its marks, so its centre is a mean and needn't be a level. Weight in a distant band can pull a mark far out, and the centre too.", "Densities of states are of both spins, and are converged to about 5%, except beside narrow peaks and in dips. Those at the Fermi level are averaged over about 0.1 eV, so beside a steep edge they take in its tail.", "The rest of the states lies in shells that aren't named, such as most elements' outer s, or in no orbital, as between the atoms. Most metals' empty p shells aren't projected on, so their neighbours' counts and shares take in part of that weight.", "The d shell of Y is wide enough to take in part of the neighbours' states, so its weight in the filled states and at the Fermi level can be too high."], "values": {"filled_shells": {"Y 4d": {"electrons_per_atom": 1.9, "centre_eV": -2.79, "lower_mark_eV": -4.7, "upper_mark_eV": -0.4}, "Pd 4d": {"electrons_per_atom": 9.3, "centre_eV": -3.17, "lower_mark_eV": -4.3, "upper_mark_eV": -2.0}, "Ag 4d": {"electrons_per_atom": 9.8, "centre_eV": -4.91, "lower_mark_eV": -5.7, "upper_mark_eV": -3.3}}, "states_at_the_fermi_level_per_eV_per_atom": 0.43, "mean_states_per_eV_per_atom_in_ranges_from_the_fermi_level": {"−1.5 to 0 eV": 0.35, "−0.3 to 0 eV": 0.42, "0 to 0.3 eV": 0.45, "0 to 1.5 eV": 0.57}, "shares_at_the_fermi_level_percent": {"Y 4d": 45, "Pd 4d": 18, "Ag 4d": 2, "the rest": 35}, "states_at_the_fermi_level_per_eV_per_atom_of_its_element": {"Y 4d": 0.59, "Pd 4d": 0.14, "Ag 4d": 0.077}}, "structure": {"cell": {"a": 8.407, "c": 5.689}, "sites": [["Y", "6g", 0.358, 0, 0.25], ["Pd", "4d", "1/3", "2/3", 0], ["Pd", "6g", 0.6908, 0, 0.25], ["Ag", "2b", 0, 0, 0]], "relaxed_in": "r²SCAN", "starting_structure": "a calculated one from the Alexandria database"}, "ground_state": {"method": "r²SCAN", "program": "our DFT code", "energy_above_hull_meV_per_atom": 57, "magnetic_order": "none"}, "notes_on_the_results": {"notes": ["Within 1.5 eV of the Fermi level the density of states, per eV and atom and averaged over about 0.1 eV, is highest (0.77) at +1.35 eV. Within 1.5 eV of the Fermi level it is lowest (0.13) at −1.15 eV."]}, "run_times": {"this_property": ["Our DFT code, r²SCAN single point with density of states (18 atoms, 150 k-points, 972-point k-mesh for the density of states): 48 s on 16 vCPUs (Intel Xeon)."]}}